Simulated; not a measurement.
{"formula": "La3ONSe2", "space_group": "C2/m", "property": "lattice thermal conductivity", "of": {"temperature_K": 600}, "method": {"name": "the phonons' Boltzmann equation with three-phonon, four-phonon and isotope scattering, and wave-like tunnelling between branches, on forces from r²SCAN", "program": "The DFT code, phono3py 4.13 and FourPhonon 1.3, with our own scripts for the force constants", "known_error": "In our test of r²SCAN near 300 K on 7 crystals with such strongly damped phonons, it was typically a factor of 1.4 from the measured value, and mostly too low."}, "notes": ["The crystal is taken as perfectly ordered, and any mixing of its elements on one kind of site, as in a solid solution, would usually lower the conductivity, and greatly if their masses differ widely.", "The conductivity is a mean over directions, for the perfect lattice as it is at 0 K, whether or not that survives to this temperature.", "The force constants were fitted to the forces in 100 randomly displaced supercells, with Born charges found by perturbation theory with r²SCAN.", "The strongest bonds set the cubic forces' share, which says little of a loosely held atom.", "The carriers' medians are weighted by the heat that each mode carries, and that of the free path needn't be the product of the other two. These medians follow whichever modes still carry the heat, so more scattering can raise them.", "The carriers' speed along a direction is only its part that way, and the figures that name no direction are of the mean.", "Branches are counted from the lowest at each wavevector.", "The phonons' mesh has 630 wavevectors, and a listed mode's share of the heat is that of all its equivalent wavevectors together. The modes nearest Γ also stand for the longer waves that the mesh misses, so their shares, and those of the lowest frequencies, depend on the mesh. The four-phonon rates are sampled at random, so the lifetime and share of a mode that is scattered mostly that way can be far off.", "Tunnelling between branches is in the conductivity, and is left out of the shares of the heat and of the medians.", "An element's sites are numbered in the order in which the structure lists them.", "Wavevectors q are in the reciprocal axes of the conventional cell.", "The remaining notes are on the crystal's structure and ground state.", "The gap in r²SCAN is typically 20 to 30% too narrow, by our tests."], "caution": "Some of these results are doubtful; see the notes after them.", "values": {"conductivity_W_per_m_K": 1.3, "conductivity_by_axis_W_per_m_K": {"a": 1.2, "b": 1.9, "c": 0.91}, "principal_conductivities_W_per_m_K": [0.87, 1.3, 1.9], "isotopically_pure_conductivity_W_per_m_K": 1.4, "conductivity_in_100_nm_grains_W_per_m_K": 1.1, "conductivity_by_axis_within_one_100_nm_grain_W_per_m_K": {"a": 1.0, "b": 1.6, "c": 0.75}, "frequency_below_which_heat_is_carried_in_100_nm_grains_cm-1": {"50%": 58, "90%": 179}, "percent_of_heat_by_the_lowest_three_branches_in_100_nm_grains": 50, "lattice_thermal_diffusivity_mm2_per_s": 0.81, "isochoric_heat_capacity_MJ_per_m3_K": 1.66, "heat_carriers": {"median_free_path_nm": 9.1, "median_speed_km_per_s": 2.1, "median_lifetime_ps": 4.3, "percent_of_heat_capacity_that_carries_half_the_heat": 1.3}, "heat_carriers_along_the_best_direction": {"median_speed_km_per_s": 1.6, "median_lifetime_ps": 3.4, "percent_of_heat_capacity_that_carries_half_the_heat": 1.6}, "heat_carriers_along_the_worst_direction": {"median_speed_km_per_s": 1.4, "median_lifetime_ps": 5.5, "percent_of_heat_capacity_that_carries_half_the_heat": 0.46}, "frequency_below_which_heat_is_carried_cm-1": {"50%": 45, "90%": 153}, "percent_of_heat_by_frequency_cm-1": {"0 to 50": 54, "50 to 100": 28, "100 to 150": 8, "150 to 200": 3, "200 to 250": 0, "250 to 300": 1, "300 to 350": 1, "350 to 400": 2, "over 400": 4}, "percent_of_heat_by_branch": {"1": 19, "2": 23, "3": 17, "4": 3, "5": 4, "6": 3, "7 to 42": 31}, "modes_that_carry_the_most_heat": [{"branch": 2, "at": "q = (0, 1/15, 1/7)", "equivalent_wavevectors": 4, "frequency_cm-1": 17, "speed_km_per_s": 2.4, "lifetime_ps": 64, "percent_of_heat": 3.8}, {"branch": 3, "at": "q = (0, 0, 1/7)", "equivalent_wavevectors": 2, "frequency_cm-1": 20, "speed_km_per_s": 4.5, "lifetime_ps": 30, "percent_of_heat": 3.0}, {"branch": 3, "at": "q = (0, 1/15, 0)", "equivalent_wavevectors": 2, "frequency_cm-1": 24, "speed_km_per_s": 4.5, "lifetime_ps": 23, "percent_of_heat": 2.8}, {"branch": 1, "at": "q = (0, 1/15, 0)", "equivalent_wavevectors": 2, "frequency_cm-1": 12, "speed_km_per_s": 2.2, "lifetime_ps": 84, "percent_of_heat": 2.3}, {"branch": 1, "at": "q = (0, 1/15, 1/7)", "equivalent_wavevectors": 4, "frequency_cm-1": 13, "speed_km_per_s": 2.0, "lifetime_ps": 39, "percent_of_heat": 1.6}, {"branch": 2, "at": "q = (1/3, 0, −1/7)", "equivalent_wavevectors": 2, "frequency_cm-1": 17, "speed_km_per_s": 2.1, "lifetime_ps": 55, "percent_of_heat": 1.6}, {"branch": 3, "at": "q = (1/3, 0, 0)", "equivalent_wavevectors": 2, "frequency_cm-1": 31, "speed_km_per_s": 4.4, "lifetime_ps": 9.8, "percent_of_heat": 1.6}, {"branch": 3, "at": "q = (1/3, 1/15, 0)", "equivalent_wavevectors": 4, "frequency_cm-1": 38, "speed_km_per_s": 4.2, "lifetime_ps": 6.6, "percent_of_heat": 1.4}], "heat_capacity_weighted_anharmonic_linewidth_percent_of_frequency": 4.7, "cubic_forces_at_classical_thermal_displacements_percent_of_harmonic": 22, "four_phonon_percent_of_heat_carrying_phonons_scattering": 17, "tunnelling_percent_of_conductivity": 17}, "structure": {"cell": {"a": 16.218, "b": 4.165, "c": 10.097, "beta": 94.52}, "sites": [["La", "4i", 0.0327, 0, 0.2713], ["La", "4i", 0.2044, 0, 0.6738], ["La", "4i", 0.388, 0, 0.047], ["O", "4i", 0.4721, 0, 0.8539], ["N", "4i", 0.1047, 0, 0.8165], ["Se", "4i", 0.206, 0, 0.1553], ["Se", "4i", 0.3784, 0, 0.5126]], "relaxed_in": "r²SCAN", "starting_structure": "a calculated one, made by putting other elements into a structure from the Materials Project or the Crystallography Open Database and relaxing it with the learned potential PET-OMat"}, "ground_state": {"method": "r²SCAN", "program": "dft", "energy_above_hull_meV_per_atom": 6, "magnetic_order": "none"}, "notes_on_the_results": {"notes": ["The direction of the lowest principal value lies 19° from c.", "The conductivity would be 24% higher without four-phonon scattering, and 1% lower in the relaxation-time approximation.", "Our own correction for the longest sound waves, which phono3py's mesh samples poorly, gives 9% of the conductivity.", "The grains' walls are taken to scatter every phonon. The conductivity in grains includes 0.24 W/(m K) of tunnelling, which was calculated again with the walls' scattering added to the modes' widths. The values by axis within one grain include tunnelling.", "Tunnelling isn't calculated again for the mean values without four-phonon scattering and with one isotope of each element, but is held at 0.24 W/(m K).", "By the fitted force constants, the lowest optical mode at Γ is 52 cm⁻¹, with 63% of its kinetic energy on La (47% on La1 and 13% on La2) and 34% on Se (24% on Se2 and 10% on Se1); and the lowest mode of the waves that double the cell, at q = (0, 0, 1/2), is 14 cm⁻¹, moving the atoms mostly along a, with 72% of its kinetic energy on La (33% on La1 and 23% on La3) and 23% on Se (16% on Se1). Under 40 cm⁻¹ the fit can be off by tens of cm⁻¹, and can hide a weak instability. A mode can be low because its atoms are heavy, so these shares needn't show which atom is held most loosely.", "At 600 K its phonons are strongly damped. Heat then also shifts their frequencies, which is left out, and can change the value by a third or more.", "A separate calculation of its harmonic spectrum, by frozen waves, found no imaginary mode at its own wavevectors."]}, "run_times": {"this_property": ["Drawing of randomly displaced supercells: 1 s on 4 vCPUs (AMD EPYC).", "r²SCAN single point, 32 runs: from 19 s (42 atoms, 3 k-points) to 43 s (70 atoms, 2 k-points) on 4 vCPUs (AMD EPYC), summing to 18 min.", "r²SCAN single point, 72 runs: from 10 s (56 atoms, 4 k-points) to 33 s (70 atoms, 2×2×2 k-mesh) on 16 vCPUs, summing to 21 min.", "r²SCAN DFPT permittivity and Born charges with their ground state (14 atoms, 60 k-points, further k-points of its own for the field's response): 37 s on 16 vCPUs (AMD EPYC).", "phono3py and FourPhonon, phonon Boltzmann transport with three-phonon scattering and randomly sampled four-phonon processes, after a fit of force constants to given forces (14 atoms, 630 three-phonon q-points): 5.7 min on 16 vCPUs (AMD EPYC).", "Together these used 8.4 vCPU-hours."]}}